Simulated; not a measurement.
{"material": "amorphous SiO₂/largely crystalline HfO₂ with an oxide layer of 75% Tl and 25% Sc", "family": "dipole layers between amorphous silica and largely crystalline hafnia", "design": {"dopant": "Sc", "codopant": "Tl", "share": 75}, "added_cations_1e14_per_cm2": {"Sc": 1.81, "Tl": 5.44}, "method": "Learned potentials made this structure. NEP89 quenched the two films, and PET-MAD relaxed them, and then, with every mass set to 25 u, melted the middle of the stack at 5000 K, held it at 3200 K for 4.5 ps, cooled it to 1400 K in 9 ps and then to 100 K, and relaxed it. r²SCAN at 500 eV (PAW, Γ point, dipole correction) then relaxed it for up to 12 steps, towards 0.12 eV/Å. Atoms tagged 0 stayed where the potentials put them, and those tagged 2 moved as one body. The undoped stacks' and crystalline oxides' values were calculated beforehand in the DFT code, with the same PAW files. A threshold shift is the vacuum step of a blank, which is the same stack with a layer of HfO₂, less this stack's.", "check_against_measurements": "This method missed its check: for six elements, differences between mean shifts were 0.32 V off, where 0.25 was allowed and predicting no change gives 0.44. That supports a large change's direction, and not its size. The other quantities are unchecked. Measured with Sc alone, in other stacks: −0.05 V for a whole film of its oxide, with fixed charge taken out (Adachi et al., ECS Transactions 11(4), 157, 2007). No measured shift was compared for Tl.", "limits": "There is no silicon channel, gate metal or fixed charge, and the layer was put at the interface by hand. The potentials have no explicit long-range electrostatics. PET-MAD's energies favour large dipoles more than r²SCAN's do, so it probably exaggerates differences between layers. The slab's free faces can set its gap. The melt's height is fixed by an assumed volume for each oxide, which the added thickness mostly repeats.", "note": "This is one small glass. Its step scatters from glass to glass by 0.6 to 1.2 V, depending on the layer, so only the mean of many is a prediction. A state's shares are as the DFT code divides it among the atoms, and another division would give other shares.", "zero_of_the_shifts": "The blank only adds HfO₂ to HfO₂, which should shift nothing, yet its vacuum step lies 0.26 ± 0.05 V from that of the stack with no layer, for an unknown cause. So the zero of these shifts is unsure by about that much, and those from the blank were mostly more negative than the measured ones.", "threshold_shift_of_all_cells_V": {"mean": -1.043, "standard_error": 0.072, "cells": 125, "mean_from_the_stack_with_no_layer": -0.776}, "r2SCAN": {"vacuum_step_hafnia_less_silica_eV": 0.012, "slab_gap_eV": 3.126, "highest_filled_state_shares": {"Si": 0.02, "O": 0.51, "Hf": 0.02, "Tl": 0.45, "Sc": 0.01}, "lowest_empty_state_shares": {"Si": 0.4, "O": 0.57, "Hf": 0.0, "Tl": 0.03, "Sc": 0.0}, "threshold_shift_V": -0.633, "largest_force_left_eV_per_angstrom": 0.6, "dopants": {"Sc": {"effective_coordination_number": 4.6, "oxygen_bond_angstrom": 2.063, "share_of_its_oxygens_on_Si": 0.11, "share_of_its_oxygens_on_Hf": 1.0}, "Tl": {"effective_coordination_number": 3.81, "oxygen_bond_angstrom": 2.575, "share_of_its_oxygens_on_Si": 0.71, "share_of_its_oxygens_on_Hf": 0.48}}, "Si_O_Si_bridges": 42, "oxygens_on_one_Si": 12, "O_O_bonds": 0}, "structure_from_the_learned_potentials": {"cell_angstrom": [10.5, 10.5, 29.0], "elements": "Si O O Si Si O O O O Si O O O Si O Si O Si O O O O Si O Si Si Si Si O O Si O O O Si Si Si Si O O O O Si O O O Si O O O O O O O O Si O O O O O O O O O Si O Si O Si O Si O O O Hf O O Hf O Hf Hf Hf O O Hf Hf O Hf O O O Hf O Hf O O O O O Hf Hf O O Hf O Hf O O O O O O Hf Hf O O Hf O O O O O Hf O Hf O O O Hf O Hf O O O Hf Hf O O Hf O O O O Tl Tl O O Sc Tl O O Tl Tl O Tl Sc O", "tags": "01111010111010101101110001110011001101001000010100111111110111100010000121221121212121122221121111212221221111211112212212112222221221121211212111111111111111", "positions_angstrom": [[6.169, 8.598, 8.421], [2.575, 9.978, 13.43], [9.684, 3.193, 9.528], [10.063, 10.041, 10.545], [7.936, 5.273, 12.666], [3.147, 6.063, 6.662], [1.86, 6.913, 11.665], [7.966, 6.501, 5.918], [5.297, 8.139, 9.671], [8.142, 8.459, 12.616], [6.374, 4.822, 12.865], [3.481, 0.656, 8.081], [8.305, 6.841, 12.847], [1.668, 5.991, 7.352], [6.673, 8.457, 11.904], [1.436, 3.488, 6.053], [3.801, 7.956, 14.498], [1.705, 0.482, 12.486], [7.749, 8.847, 8.612], [3.417, 5.975, 18.097], [4.897, 1.286, 10.117], [10.061, 7.283, 10.349], [9.06, 3.06, 6.398], [9.16, 4.525, 7.043], [2.323, 1.757, 8.269], [9.908, 4.02, 10.887], [4.878, 4.98, 12.243], [1.006, 6.52, 10.372], [2.502, 4.258, 5.04], [5.231, 5.897, 5.262], [9.2, 8.07, 9.13], [8.51, 4.813, 11.214], [0.892, 1.212, 8.791], [1.892, 6.64, 8.832], [5.33, 7.885, 11.262], [10.171, 3.829, 13.772], [6.396, 6.218, 6.406], [4.048, 9.245, 13.48], [6.425, 4.864, 7.343], [9.197, 1.808, 7.432], [8.66, 4.492, 13.864], [5.918, 7.503, 7.261], [6.14, 3.351, 6.766], [2.119, 2.193, 6.717], [5.834, 2.175, 7.835], [2.887, 2.766, 9.445], [3.899, 4.96, 5.689], [4.112, 8.604, 11.977], [10.445, 3.09, 5.458], [4.702, 3.563, 6.017], [0.606, 5.893, 17.903], [2.759, 1.61, 11.876], [0.667, 4.945, 10.483], [10.239, 3.163, 12.23], [5.14, 6.258, 11.251], [3.758, 2.284, 10.778], [4.484, 3.629, 11.371], [9.195, 0.834, 10.088], [7.493, 2.953, 5.883], [3.744, 5.321, 13.292], [9.037, 9.215, 11.477], [10.22, 9.32, 9.063], [5.189, 10.26, 13.838], [9.209, 6.753, 8.25], [0.376, 6.528, 6.431], [5.028, 0.92, 8.5], [1.009, 10.292, 11.188], [9.854, 1.72, 8.914], [5.696, 10.062, 8.0], [9.309, 6.097, 6.801], [1.32, 4.409, 7.412], [2.027, 6.218, 17.196], [7.364, 10.141, 22.143], [0.715, 5.066, 13.701], [2.11, 2.406, 23.908], [5.614, 3.777, 22.433], [2.224, 7.84, 16.949], [9.567, 10.112, 16.434], [3.866, 6.36, 23.536], [0.253, 8.531, 18.335], [2.114, 3.776, 22.435], [4.335, 7.659, 16.49], [9.113, 9.027, 22.436], [7.438, 9.009, 18.394], [5.617, 5.215, 23.959], [5.471, 9.911, 18.611], [0.328, 7.235, 19.858], [7.363, 7.615, 21.951], [0.366, 6.362, 23.536], [0.361, 7.614, 21.951], [9.114, 7.657, 23.909], [2.107, 8.661, 20.233], [2.107, 9.593, 18.231], [5.616, 10.465, 23.958], [0.562, 9.821, 15.066], [8.793, 1.178, 19.401], [8.954, 6.33, 19.524], [9.198, 3.611, 20.29], [2.111, 7.655, 23.911], [2.453, 5.688, 15.719], [2.113, 9.026, 22.437], [7.366, 6.362, 23.535], [3.859, 7.614, 21.952], [5.731, 8.928, 20.363], [0.364, 1.113, 23.533], [0.364, 10.14, 22.145], [0.282, 2.211, 19.765], [7.412, 3.982, 18.281], [0.712, 0.44, 18.958], [0.802, 7.978, 14.437], [0.36, 2.364, 21.949], [5.984, 1.251, 19.224], [2.133, 2.969, 20.177], [7.367, 2.601, 19.781], [7.355, 7.593, 19.885], [9.114, 10.465, 23.959], [3.858, 2.364, 21.95], [2.001, 6.517, 13.728], [0.366, 4.891, 22.146], [2.115, 10.464, 23.96], [3.591, 0.481, 18.81], [5.611, 2.407, 23.904], [1.954, 10.369, 16.352], [3.603, 7.079, 19.951], [2.117, 5.214, 23.96], [3.864, 1.113, 23.534], [9.111, 2.407, 23.905], [3.864, 4.89, 22.145], [5.612, 7.656, 23.907], [9.114, 3.778, 22.433], [5.38, 9.34, 16.654], [7.365, 1.113, 23.532], [3.863, 10.14, 22.146], [0.062, 3.164, 18.084], [5.583, 3.586, 20.331], [5.614, 9.028, 22.435], [3.998, 2.326, 19.632], [7.36, 2.366, 21.948], [4.278, 3.375, 18.047], [9.326, 9.963, 18.458], [9.115, 5.215, 23.959], [9.143, 8.788, 20.34], [7.365, 4.892, 22.143], [5.678, 6.23, 16.677], [1.689, 2.775, 16.279], [8.001, 1.079, 14.674], [8.438, 9.167, 14.01], [5.664, 6.4, 19.677], [5.493, 4.921, 18.281], [4.566, 1.01, 15.68], [0.523, 0.703, 13.57], [3.98, 8.464, 18.485], [4.272, 5.285, 9.097], [4.724, 4.188, 15.331], [10.257, 2.846, 15.0], [8.494, 7.448, 15.78], [9.373, 4.662, 18.389], [1.933, 6.11, 20.268]]}, "structure_after_r2SCAN": {"cell_angstrom": [10.5, 10.5, 29.0], "elements": "Si O O Si Si O O O O Si O O O Si O Si O Si O O O O Si O Si Si Si Si O O Si O O O Si Si Si Si O O O O Si O O O Si O O O O O O O O Si O O O O O O O O O Si O Si O Si O Si O O O Hf O O Hf O Hf Hf Hf O O Hf Hf O Hf O O O Hf O Hf O O O O O Hf Hf O O Hf O Hf O O O O O O Hf Hf O O Hf O O O O O Hf O Hf O O O Hf O Hf O O O Hf Hf O O Hf O O O O Tl Tl O O Sc Tl O O Tl Tl O Tl Sc O", "tags": "01111010111010101101110001110011001101001000010100111111110111100010000121221121212121122221121111212221221111211112212212112222221221121211212111111111111111", "positions_angstrom": [[6.169, 8.598, 8.421], [2.904, 10.057, 13.384], [9.749, 3.198, 9.526], [10.091, 10.067, 10.676], [8.002, 5.23, 12.685], [3.147, 6.063, 6.662], [1.899, 7.042, 11.561], [7.966, 6.501, 5.918], [5.265, 8.082, 9.613], [8.143, 8.414, 12.673], [6.44, 4.776, 12.876], [3.481, 0.656, 8.081], [8.374, 6.791, 12.848], [1.668, 5.991, 7.352], [6.863, 8.368, 11.648], [1.436, 3.488, 6.053], [4.75, 8.5, 14.466], [1.868, 0.509, 12.527], [7.749, 8.847, 8.612], [4.205, 7.015, 17.72], [4.936, 1.289, 10.102], [9.988, 7.246, 10.383], [9.06, 3.06, 6.398], [9.16, 4.525, 7.043], [2.323, 1.757, 8.269], [9.974, 4.02, 10.892], [4.961, 4.97, 12.236], [0.988, 6.562, 10.353], [2.502, 4.258, 5.04], [5.231, 5.897, 5.262], [9.187, 8.065, 9.152], [8.553, 4.753, 11.226], [0.892, 1.212, 8.791], [1.892, 6.64, 8.832], [5.44, 7.823, 11.191], [10.322, 3.939, 13.759], [6.396, 6.218, 6.406], [4.483, 9.551, 13.257], [6.425, 4.864, 7.343], [9.197, 1.808, 7.432], [8.757, 4.443, 13.864], [5.918, 7.503, 7.261], [6.14, 3.351, 6.766], [2.119, 2.193, 6.717], [5.834, 2.175, 7.835], [2.924, 2.768, 9.428], [3.899, 4.96, 5.689], [4.278, 8.587, 11.945], [10.445, 3.09, 5.458], [4.702, 3.563, 6.017], [1.424, 6.89, 17.886], [2.83, 1.672, 11.866], [0.704, 4.98, 10.481], [10.394, 3.214, 12.243], [5.277, 6.203, 11.202], [3.819, 2.3, 10.762], [4.553, 3.641, 11.341], [9.227, 0.842, 10.127], [7.493, 2.953, 5.883], [3.789, 5.414, 13.198], [9.204, 9.284, 11.766], [10.214, 9.308, 9.196], [5.458, 10.786, 13.109], [9.209, 6.753, 8.25], [0.376, 6.528, 6.431], [5.028, 0.92, 8.5], [1.064, 10.366, 11.265], [9.854, 1.72, 8.914], [5.696, 10.062, 8.0], [9.309, 6.097, 6.801], [1.32, 4.409, 7.412], [2.732, 7.121, 16.942], [8.252, 11.028, 22.001], [0.725, 5.286, 13.651], [2.999, 3.292, 23.766], [6.503, 4.664, 22.291], [2.928, 8.726, 16.49], [10.347, 10.544, 16.349], [4.754, 7.247, 23.394], [1.226, 9.454, 18.271], [3.002, 4.662, 22.294], [5.265, 8.567, 16.377], [10.002, 9.914, 22.294], [8.269, 9.912, 18.281], [6.505, 6.102, 23.817], [6.324, 10.847, 18.457], [1.237, 8.102, 19.726], [8.251, 8.502, 21.81], [1.254, 7.249, 23.394], [1.25, 8.501, 21.809], [10.002, 8.544, 23.767], [3.015, 9.558, 20.129], [2.997, 10.588, 18.15], [6.504, 11.352, 23.817], [1.459, 9.964, 15.303], [9.672, 2.077, 19.204], [9.81, 7.239, 19.436], [10.077, 4.514, 20.14], [2.999, 8.542, 23.769], [2.752, 6.244, 15.586], [3.002, 9.913, 22.295], [8.254, 7.249, 23.393], [4.747, 8.501, 21.81], [6.548, 9.806, 20.205], [1.252, 2.0, 23.392], [1.252, 11.027, 22.003], [1.164, 3.169, 19.597], [8.294, 4.86, 18.134], [1.573, 1.385, 18.815], [1.143, 8.191, 14.392], [1.248, 3.25, 21.807], [6.86, 2.173, 19.032], [3.01, 3.9, 20.063], [8.264, 3.475, 19.639], [8.208, 8.489, 19.746], [10.002, 11.352, 23.817], [4.746, 3.25, 21.808], [2.08, 6.639, 13.619], [1.254, 5.778, 22.004], [3.003, 11.351, 23.818], [4.46, 1.417, 18.761], [6.5, 3.294, 23.763], [2.752, 11.19, 16.271], [4.503, 8.015, 19.801], [3.005, 6.101, 23.819], [4.753, 2.0, 23.392], [10.0, 3.294, 23.763], [4.753, 5.777, 22.004], [6.5, 8.543, 23.765], [10.003, 4.664, 22.291], [6.169, 10.363, 16.487], [8.253, 2.0, 23.39], [4.752, 11.026, 22.004], [0.97, 4.137, 17.926], [6.49, 4.487, 20.19], [6.502, 9.914, 22.293], [4.873, 3.259, 19.538], [8.248, 3.253, 21.807], [5.094, 4.356, 17.979], [10.192, 10.797, 18.38], [10.004, 6.102, 23.817], [10.009, 9.693, 20.186], [8.253, 5.779, 22.001], [6.659, 7.212, 16.665], [2.279, 3.277, 15.896], [8.832, 1.119, 14.538], [8.075, 9.008, 14.129], [6.515, 7.285, 19.539], [6.454, 5.797, 18.162], [5.594, 1.704, 14.868], [0.864, 0.727, 13.752], [4.782, 9.397, 18.288], [4.247, 5.283, 9.116], [5.071, 4.921, 15.49], [10.626, 3.036, 15.002], [8.971, 7.62, 15.759], [10.222, 5.602, 18.238], [2.883, 7.002, 20.107]]}, "run_times": ["melt and quench of 2 cells with the learned potential PET-MAD, 64 runs (158 atoms): 2,250 to 5,019 s each on 4 vCPUs (AMD EPYC, Intel Xeon).", "r²SCAN relaxation, 125 runs (158 atoms): 89 to 966 s each on 16 vCPUs (AMD EPYC, Intel Xeon).", "HSE06 single point, 4 runs (158 atoms): 521 to 695 s each on 16 vCPUs (AMD EPYC, Intel Xeon)."]}